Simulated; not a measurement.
{"formula": "Zr7Ni3", "space_group": "P6_3mc", "property": "electric field gradients and quadrupole couplings", "method": {"name": "r²SCAN", "program": "our DFT code", "known_error": "In our tests on 74 crystals, 83 quadrupole couplings of various elements lay typically 10% from the measured ones, and within 25% four times in five, though small ones can be far off."}, "notes": ["The gradients are for atoms at rest. Vzz is the tensor's principal value of largest size. A coupling is the size of eQVzz/h, for the isotope's tabulated quadrupole moment Q (Stone, IAEA, INDC(NDS)-0833, 2021). A site's number counts its element's sites in the structure's order.", "The gradient at Ni is less sure than the known error says. In our repeats of gradients over 0.3 × 10²¹ V/m² that passed our other checks, our DFT code's and VASP's sizes differed by over a quarter at 17 of 48 sites of Ni and 12 of 44 of Ir, against 4% of all others."], "caution": "Some of these results are doubtful; see the notes after them.", "structure": {"cell": {"a": 8.946, "c": 5.649}, "sites": [["Zr", "2b", "1/3", "2/3", 0], ["Zr", "6c", 0.1313, 0.8687, 0.1664], ["Zr", "6c", 0.4577, 0.5423, 0.4728], ["Ni", "6c", 0.1878, 0.8122, 0.7348]], "relaxed_in": "r²SCAN", "starting_structure": "a calculated one from the Alexandria database"}, "values": {"sites": {"Zr1": {"Vzz_1e21_V_per_m2": -0.38, "asymmetry": 0.0, "isotope": "91Zr", "quadrupole_coupling_size_MHz": 1.63, "highest_NQR_line_MHz": 0.489}, "Zr2": {"Vzz_1e21_V_per_m2": -7.89, "asymmetry": 0.87, "isotope": "91Zr", "quadrupole_coupling_size_MHz": 33.6, "highest_NQR_line_MHz": 9.08}, "Zr3": {"Vzz_1e21_V_per_m2": -2.99, "asymmetry": 0.47, "isotope": "91Zr", "quadrupole_coupling_size_MHz": 12.7, "highest_NQR_line_MHz": 3.67}, "Ni": {"Vzz_1e21_V_per_m2": 8.19, "asymmetry": 0.11, "Vzz_axis": "at 46° to its shortest bond (to Zr)", "isotope": "61Ni", "quadrupole_coupling_size_MHz": 32.1, "highest_NQR_line_MHz": 16.1}}}, "ground_state": {"method": "r²SCAN", "program": "our DFT code", "energy_above_hull_meV_per_atom": 12, "magnetic_order": "none"}, "notes_on_the_results": {"notes": ["Among the atoms of Ni, Vzz lies along 6 different directions.", "By Löwdin's projections, Ni's d orbitals hold 8.78 electrons, and dxy + dx²−y² − (dxz + dyz)/2 − dz² is +0.02, with z along the axis of Vzz. These counts move charge from anions to cations, so they compare only between sites with like neighbours, and to about 0.03 electron. A positive imbalance makes Vzz more positive, but uneven p orbitals, which aren't counted, often outweigh it.", "At Zr1, Zr2 and Zr3, a coarser mesh of k-points may change the gradient by up to a quarter, or by 0.04 × 10²¹ V/m² where it is small.", "Where the asymmetry is near 1, Vzz's sign and axis say little."]}, "run_times": {"this_property": ["Our DFT code, r²SCAN single point with electric field gradients, 2 runs (20 atoms): 20 s (324 k-points) and 56 s (539 k-points) on 16 vCPUs.", "Our DFT code, r²SCAN single point (20 atoms, 324 k-points): 29 s on 16 vCPUs (AMD EPYC).", "Together these used 28 vCPU-minutes."]}}